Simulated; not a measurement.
{"formula": "CoTiO3", "space_group": "R-3", "property": "vacancy", "of": {"defect": "O vacancy", "charge": 0}, "method": {"name": "r²SCAN+U (U = 2.3 eV on Co and 1.4 eV on Ti) supercell, relaxed in a fixed cell", "program": "dft", "known_error": ""}, "notes": ["It is in an antiferromagnetic supercell of 80 atoms that repeats every 10.2 Å.", "With a U, the energy of elemental O has a shift that is fitted to measured formation enthalpies.", "In the compound the chemical potential of O is at most its element's, and wherever it is lower, the vacancy costs less by as much.", "Only the neutral defect was calculated, though in a crystal with a gap a charged one may cost less.", "The remaining notes are on the crystal's structure and ground state.", "In our tests on oxides, the gap in r²SCAN with a U missed measured ones by 0.5 eV on average, and was about as often too wide as too narrow.", "r²SCAN+U can choose the wrong magnetic order, or give one to a crystal that really has none."], "values": {"formation_energy_with_its_atom_put_in_its_element_eV": 5.8, "element_as": "O₂'s fitted energy", "change_of_net_moment_muB": 0.0}, "structure": {"cell": {"a": 5.08, "c": 13.896}, "sites": [["Co", "6c", 0, 0, 0.1432], ["Ti", "6c", 0, 0, 0.3546], ["O", "18f", 0.0183, 0.3719, 0.9208]], "relaxed_in": "r²SCAN+U (U = 2.3 eV on Co and 1.4 eV on Ti)", "starting_structure": "a measured one from the Crystallography Open Database"}, "ground_state": {"method": "r²SCAN+U", "program": "dft", "energy_above_hull_meV_per_atom": 0, "magnetic_order": "antiferromagnetic"}, "notes_on_the_results": {"notes": ["Relaxing moves the nearest atoms: 2 Ti by 0.06 Å outwards; 2 Co by 0.06 Å inwards.", "The crystal's gap in r²SCAN+U is 2.88 eV, and the vacancy leaves 2.0 electrons in it, about 1.4 eV above the valence band.", "Taken as a simple anion's, the vacancy frees two electrons. A U can hold them on single atoms, so relaxations were started with them on chosen atoms, and with none chosen. In the lowest, they go partly to 1 Ti at 1.9 Å from the empty site. The moment within that atom's sphere is 0.4 μB, against 0.0 in the crystal. Of the three starts, two ended in that state. The start on 1 Co at 2.0 Å and 1 Co at 3.4 Å ended with them partly on 1 Ti at 5.0 Å, 0.54 eV higher, and with a net moment of 2.0 μB in the cell against the lowest's 0.0. Other placements may be lower.", "A learned potential (PET-OMat) gave DFT its first guess, and found no other low minimum by pushing the atoms around this vacancy."]}, "run_times": {"this_property": ["The learned potential PET-OMat, relaxations of a supercell with a vacancy (79 atoms, 1 defect position): 74 s on 16 vCPUs (AMD EPYC).", "r²SCAN+U single point, 3 runs (spin-polarised): from 8 s (20 atoms, 100 k-points) to 2.7 min (79 atoms, 25 k-points) on 16 vCPUs (AMD EPYC), summing to 4.0 min.", "r²SCAN+U single point (20 atoms, 32 k-points, spin-polarised): 12 s on 4 vCPUs (AMD EPYC).", "r²SCAN+U relaxation in a fixed cell, 4 runs (2×2×2 k-mesh, spin-polarised): from 81 s (80 atoms, 5 steps) to 4.6 min (79 atoms, 18 steps) on 16 vCPUs (AMD EPYC), summing to 14 min.", "Together these used 5.0 vCPU-hours.", "Its runs, timed or not, include those on the perfect crystal, but not any shared ones behind its element's energy."]}}